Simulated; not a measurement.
{"step": "cyclo[C(CHCH)CCCHCH]* → cyclo[C(CHC)CCCHCH]* + H*", "face": "Ru(10-15)", "about": "Part of a network of reactions for the thermal atomic layer deposition of Ru on itself. The slab was cut from the crystal at rev-vdW-DF2's lattice (a = 2.711, c = 4.276 Å), and is 7.2 Å thick, with its lowest 50% of atoms held. It has narrow (0001) terraces, between steps of both close-packed sorts. In rev-vdW-DF2's tests of this slab with Cl, CO and an adatom, a finer k-mesh than the energies' moved an energy of adsorption by up to 0.01 eV (0.6%), a wider cell (where the site was the same) by 0.01 eV (0.6%), and more held layers by 0.13 eV (7.0%), where the percentages are of those energies' mean size.", "method": "Plane-wave PAW DFT in our DFT code. rev-vdW-DF2 made the structures and vibrations, from starts that learned potentials proposed, and r²SCAN+rVV10, optB88-vdW and RPBE are single points on those structures. optB88-vdW is close kin to rev-vdW-DF2, so their agreement shows little, and RPBE has no dispersion, so it binds large fragments too weakly. A star marks what is adsorbed. Each fragment is alone in its cell on a clean face, where a film that grows is crowded and rough. Energies are electronic, with no zero-point energy unless they say so. The slab is Ru80, with its lowest 40 atoms held, in a cell of 1.35 nm² by 22.5 Å, with a dipole correction. Its k-mesh is 2×2 shifted for structures and 3×3 for energies, which are extrapolated from a Gaussian smearing of 0.2 eV. Each energy had a search for lower electronic states. rev-vdW-DF2's also tested for a magnet, and the other methods have spin only where it found one. Wavenumbers are with the slab held still, so by the reduced mass the stretch of a bond to one of its atoms is too low, by up to about half where that atom is much the lighter. Reactants and products are each at their lowest found, and apart, from runs that aren't among those timed here. Atoms count as bonded within 1.22 times the sum of their covalent radii plus 0.1 Å, and hollows of different stacking aren't told apart.", "search": "The learned potential PET-MAD began 18 scans and 40 guesses with the bonds half made, and refined the lowest, which it also tried at 24 other places. Another learned potential climbed from 32 copies of the lowest tops. DFT tried 4 of the lowest paths, and a lower one may exist. Moves between sites and conformers are taken to be faster than the step. One calculator jumped between all these structures, which is the likely cause of any warning on its trajectory's energy.", "known_errors": ["Against 15 barriers of small molecules on Ru, Rh, Ir and NiAl, derived from measurements (three are those of functionals that match molecular beams, one of them RPBE), the mean absolute error was 0.41 eV (46% of the mean size) in rev-vdW-DF2, 0.50 (55%) in r²SCAN+rVV10, 0.35 (39%) in optB88-vdW and 0.16 (18%) in RPBE. On average rev-vdW-DF2 put the 7 from the gas 0.56 eV (77%) too low, the 5 splittings on the surface 0.29 eV (31%) too low and the 3 recombinations 0.28 eV (22%) too high. In rev-vdW-DF2, 29 differences between them of over 0.2 eV (0.87 on average) were 58% off, and 86% had the right sign. So rev-vdW-DF2 missed our pass mark (0.2 eV and 25%, with differences under 50% off and 85% right in sign). RPBE met it. Trends between faces are barely tested. No measured case had a halogen, a precursor or a large ligand, or was on Mo or a silicide.", "A random 162 steps were searched again on PET-MAD alone, about three times as hard and from another seed. In rev-vdW-DF2 its top was over 0.1 eV lower (about 14% of a typical barrier) in 24, and that much higher in 11. Only 10 of the lower ones were converged saddles that lead to the products, and those were at most 0.5 eV lower.", "As a test of the program alone, VASP made r²SCAN+rVV10 single points on the same structures for 1099 steps of smaller fragments without spin. Its barriers differed from our DFT code's by a mean 0.004 eV (0.6% of their mean size), and by at most 0.03."], "outcome": "The top is a saddle that was converged on DFT's forces, with a negative curvature along its mode. DFT relaxations from its two sides gave the structures before and after it. Those could stop at 0.05 eV/Å, so either may be a shelf and no true minimum.", "top_above_the_reactants_eV": {"rev-vdW-DF2": 0.52, "r²SCAN+rVV10": 0.54, "optB88-vdW": 0.57, "RPBE": 0.53, "range": "0.05 eV, 9% of their mean size (0.05 eV without RPBE)"}, "reaction_energy_eV": {"rev-vdW-DF2": -0.24, "r²SCAN+rVV10": -0.21, "optB88-vdW": -0.22, "RPBE": -0.32, "range": "0.11 eV, 44% of their mean size (0.03 eV without RPBE)", "signs": "agree"}, "rates": {"about": "By transition-state theory, at kT/h over the highest in free energy of the top and the two sides, with no tunnelling, diffusion or count of equivalent paths. Where two fragments meet, a constant is per site, and is to be multiplied by both coverages. The adsorbate's atoms vibrate harmonically on a rigid slab, with imaginary modes and those under 50 cm⁻¹ raised to that, which understates the entropy of what is loosely bound.", "°C": [200, 300, 400], "forward": {"rev-vdW-DF2_zero_point_change_to_the_top_eV": -0.13, "rev-vdW-DF2_prefactor_over_the_top_at_300_°C_per_s": "9.6e+12", "log10_rate_constant_per_s": {"rev-vdW-DF2": [8.7, 9.5, 10.1], "r²SCAN+rVV10": [8.5, 9.4, 10.0], "optB88-vdW": [8.2, 9.1, 9.7], "RPBE": [8.6, 9.4, 10.0], "range": [0.5, 0.4, 0.4], "range_without_RPBE": [0.5, 0.4, 0.4]}}, "backward": {"rev-vdW-DF2_zero_point_change_to_the_top_eV": 0.0, "rev-vdW-DF2_prefactor_over_the_top_at_300_°C_per_s": "6.4e+12", "log10_rate_constant_per_s": {"rev-vdW-DF2": [4.7, 6.1, 7.2], "r²SCAN+rVV10": [4.9, 6.3, 7.3], "optB88-vdW": [4.3, 5.8, 6.9], "RPBE": [3.7, 5.3, 6.4], "range": [1.2, 1.0, 0.9], "range_without_RPBE": [0.6, 0.5, 0.4]}}}, "in_rev-vdW-DF2": {"apart": {"cyclo[C(CHCH)CCCHCH]*": "C to 3 Ru; C to 1 Ru (×3); C to 2 Ru (×2)", "cyclo[C(CHC)CCCHCH]*": "C to 3 Ru (×2); C to 1 Ru (×4); C to 2 Ru", "H*": "H to 2 Ru"}, "along_the_path": {"before": {"eV_against_the_top_on_the_structures_mesh": -0.53, "parting_C1–H2_Å": 1.14, "bonded": "C to 3 Ru; C to 1 Ru (×3); C to 2 Ru (×2)"}, "top": {"eV_against_the_top_on_the_structures_mesh": 0.0, "parting_C1–H2_Å": 1.69, "bonded": "C to 3 Ru; H to 1 Ru; C to 1 Ru (×3); C to 2 Ru (×2)"}, "after": {"eV_against_the_top_on_the_structures_mesh": -0.59, "parting_C1–H2_Å": 2.92, "bonded": "C to 3 Ru; H to 2 Ru; C to 1 Ru (×3); C to 2 Ru (×2)"}}, "at_the_top": {"bonds_to_the_slab_Å": {"C1–Ru(s)": [2.01, 2.1, 2.14], "H2–Ru(s)": [1.68], "C3–Ru(s)": [2.2], "C5–Ru(s)": [2.53], "C6–Ru(s)": [2.09, 2.17], "C7–Ru(s)": [2.04, 2.21], "C10–Ru(s)": [2.21]}, "own_bonds_Å": {"C1–C3": 1.45, "C3–C5": 1.48, "C5–C6": 1.48, "C6–C7": 1.48, "C7–C8": 1.44, "C5–C10": 1.45, "C8–C10": 1.45}, "bader_charge_e": -1.33, "bader_charges_e": {"C1": -0.42, "C3": -0.09, "C5": -0.05, "C6": -0.33, "C7": -0.3, "C8": -0.12, "C10": -0.13}, "work_function_eV": {"clean": 4.87, "with_it": 4.68}, "d_band_centre_of_the_bonded_atoms_when_clean_eV": -1.44, "largest_move_of_a_slab_atom_Å": 0.14, "wavenumbers_cm-1": "815i 154 231 241 261 326 360 385 473 489 515 566 572 602 703 752 780 797 823 910 969 1008 1097 1109 1125 1190 1258 1289 1316 1760 3036 3040 3065", "structure_Å": "C1 0.00 0.00 1.08; H2 -0.14 -1.61 1.57; C3 1.40 0.27 1.31; H4 2.07 -0.48 1.74; C5 1.94 1.64 1.10; C6 3.25 2.07 0.57; C7 3.25 3.55 0.57; C8 1.97 4.00 1.04; H9 1.74 5.01 1.40; C10 1.16 2.83 1.36; H11 0.31 2.85 2.05; Ru(s) 0.92 -0.10 -0.80; Ru(s) -1.38 1.01 0.02; Ru(s) -0.99 -1.63 0.12; Ru(s) 0.53 2.65 -0.74; Ru(s) 2.95 1.50 -1.50; Ru(s) 5.19 1.73 -0.12; Ru(s) 2.66 4.23 -1.45; Ru(s) 4.95 4.45 -0.13"}}, "run_times": ["a search for a fragment's poses with the learned potential PET-MAD (91 atoms): 721 s on 16 vCPUs (AMD EPYC).", "a search for a step's saddles with the learned potential PET-MAD (91 atoms): 501 s on 16 vCPUs (Intel Xeon).", "rev-vdW-DF2 search for a saddle and its ends in our DFT code, with the learned potential PET-MAD choosing the steps, 2 runs (91 atoms): 857 to 901 s each on 16 vCPUs (AMD EPYC).", "rev-vdW-DF2 relaxation of a slab in our DFT code (80 atoms): 45 s on 16 vCPUs (AMD EPYC).", "rev-vdW-DF2 single point on a slab in our DFT code, with a search for lower electronic states, 3 runs (80 to 91 atoms): 29 to 1,401 s each on 16 vCPUs (AMD EPYC, Intel Xeon).", "r²SCAN+rVV10 single point on a slab in our DFT code, with a search for lower electronic states, 2 runs (80 to 91 atoms): 156 to 200 s each on 16 vCPUs (AMD EPYC).", "optB88-vdW single point on a slab in our DFT code, with a search for lower electronic states, 2 runs (80 to 91 atoms): 54 to 86 s each on 16 vCPUs (AMD EPYC).", "RPBE single point on a slab in our DFT code, with a search for lower electronic states, 2 runs (80 to 91 atoms): 37 to 118 s each on 16 vCPUs (AMD EPYC, Intel Xeon).", "searches for saddles and their ends with a learned potential, and not DFT (91 atoms): 19 s on one shared H100.", "rev-vdW-DF2 force constants of an adsorbate by finite differences in our DFT code, 2 runs (91 atoms): 783 to 1,083 s each on 16 vCPUs (AMD EPYC)."]}